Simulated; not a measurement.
{"material": "amorphous Be₀.₉Ti₀.₁O₁.₁ on Ge", "family": "amorphous insulators on silicon, germanium and other cubic channels", "design": {"channel": "Ge", "host": "Be", "guest": "Ti", "share": 0.1, "nitrogen": 0}, "what": "band alignment of amorphous Be₀.₉Ti₀.₁O₁.₁ and Ge(001), as the mean of 10 stacks", "method": "A stack is periodic, with two abrupt interfaces on Ge(001), and has no native oxide, interlayer, hydrogen or fixed charge. The insulator has just enough extra anions to take the electrons of the faces' cut bonds. The insulator was melted and quenched between the faces by the learned potential PET-MAD, with every mass set to 25 u, under restraints that keep the channel whole, its back bonds free of anions, the anions apart and the film unpolarised. Then r²SCAN relaxed it for up to about eight steps at one k-point, with the channel's inner planes held, and lined up the two sides by the potentials at their atoms. The insulator's edges are medians over 6 cells of the glass alone, which PET-MAD quenched and r²SCAN relaxed. They are from PBE0 with 1/ε∞ of exact exchange, in one snapshot of PET-MAD's zero-point and 300 K vibrations. The channel's edges are HSE06's at r²SCAN's lattice, with the valence edge raised as spin–orbit coupling raises r²SCAN's. The code is our DFT code, but for the channel's lattice and spin–orbit shift and the glass's ε∞, which are VASP's. The optical permittivity is from r²SCAN in VASP.", "check_against_measurements": {"summary": "This method failed its check, against internal photoemission from one group on 12 channels and photoemission from seven groups on silicon. Between channels, a change in the insulator's conduction edge over the channel's valence edge was 0.68 eV off (root mean square), where 0.5 was allowed and predicting no change gives 0.70. A change of insulator was 0.69 eV off for electrons, against 0.64, and 0.87 for holes, against 0.92. Without silica, both were about twice as far off as predicting no change. Against internal photoemission, the conduction edges of insulators other than silica lay 0.5 eV too low on silicon, on average, and 0.5 eV too high on germanium. Barriers for holes were 0.7 eV too high on average, and Al₂O₃'s and HfO₂'s on silicon 0.9 to 2.3 eV too high. Nine of the alloy channels weren't compared, SiGe among them. The channel's gap, which the barrier for electrons subtracts, is unchecked, as are the density, the permittivity and the bonds.", "properties": {}}, "caveats": ["The potential feels no long-range field, and it sets where the ions near the interface end up, and so the interface's dipole. Melting eight pairs again in r²SCAN moved their mean barriers by up to 0.7 eV, and the standard errors leave that out.", "A stack has a gap if r²SCAN gives it over 0.3 eV at its one k-point. The others are averaged in, and the mean is unsound if they are the majority.", "By our own rule, a cell is partly crystallised if its cations' strongest Bragg peak is over half a perfect crystal's. Glassy ones have 0.15 to 0.4 of it, and some lie between.", "The hybrid's gaps of these glasses can miss those of real films by about 2 eV either way. Silica's is 9.9 eV against a measured 8.9 (Afanas'ev and Stesmans, 2000)."], "percent_of_stacks_with_a_gap": 80.0, "channel_gap_ev": 0.618, "values": {"electron_barrier_ev": 2.776, "hole_barrier_ev": 3.285, "insulator_gap_ev": 6.679, "density_g_cm3": 2.535, "optical_permittivity": 2.956}, "standard_errors_of_sampling": {"electron_barrier_ev": 0.17, "hole_barrier_ev": 0.166, "insulator_gap_ev": 0.134, "density_g_cm3": 0.028, "optical_permittivity": 0.035}, "standard_deviation_between_stacks_ev": 0.478, "with_the_glass_edges_from": {"r2scan": {"electron_barrier_ev": 1.58, "hole_barrier_ev": 1.594}, "hse06": {"electron_barrier_ev": 2.096, "hole_barrier_ev": 2.425}, "dielectric_dependent_pbe0_at_rest": {"electron_barrier_ev": 2.801, "hole_barrier_ev": 3.424}}, "partly_crystallised_but_counted_with_the_rest": {"stacks": "0 of 10", "cells_of_the_glass": "0 of 6"}, "definitions": "The barrier for holes is the channel's valence edge less the insulator's, and that for electrons is the insulator's conduction edge less the channel's. By our own rule, the glass's valence edge passes over one filled level for every 20 anions, which in oxides usually puts it 0.2 to 0.7 eV under the highest, and with nitrogen can put it further. Its conduction edge passes over up to as many empty levels that are spread over fewer than ten atoms.", "run_times": ["r²SCAN and HSE06 on the channel's crystal in our DFT code (8 atoms): 44 s on 16 vCPUs (Intel Xeon).", "melt, quench and vibrations of the glass with PET-MAD, 6 runs (143 atoms): 4,485 to 5,767 s each on 4 vCPUs (AMD EPYC).", "r²SCAN relaxation of the glass in our DFT code, 6 runs (143 atoms): 129 to 551 s each on 16 vCPUs (AMD EPYC, Intel Xeon).", "levels of the glass in our DFT code, once with HSE06 and twice with dielectric-dependent PBE0, 6 runs (143 atoms): 207 to 788 s each on 16 vCPUs (AMD EPYC, Intel Xeon).", "melt and quench of the insulator on the channel with PET-MAD, 10 runs (278 atoms): 787 to 2,711 s each on 16 vCPUs (AMD EPYC, Intel Xeon).", "r²SCAN relaxation of the stack in our DFT code, 10 runs (278 atoms): 157 to 443 s each on 16 vCPUs (AMD EPYC, Intel Xeon)."]}